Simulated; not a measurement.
{"formula": "WS2", "space_group": "P6_3/mmc", "property": "a dopant's or impurity's charge states, levels and formation energy", "of": {"defect": "Ga on W's site"}, "series": ["Guests on W's site in WS2 (P6_3/mmc)", "Ga on W's site in different crystals"], "results": {"r²SCAN+rVV10": {"method": {"name": "r²SCAN+rVV10 supercell at one k-point, searched from several starting structures in PBEsol, corrected for its size, and set against HSE06's band edges, with the energies of the states that are stable or nearly so from a larger supercell of 114 atoms at four k-points", "program": "VASP 6.6.1 for the supercells and the alignment of the band edges, and our DFT code for the host's permittivities, gap in HSE06 and competing phases, with our own scripts for the search, the relaxations and the size correction", "known_error": "As it's run here, 23 levels of single acceptors were 0.20 eV from measured ones on average, or 48% of their mean depth, and mostly too deep. It gave no value for 1 more, which may be the harder ones. The tests of the method as it's run here weren't blind: the calculation, and our rules for which values count, were refined after results on those cases had been seen, though nothing was fitted to them. With earlier builds and no larger supercell, a blind test missed our pass mark on 15 acceptors, whose depths were 0.20 eV from measured ones on average (75% of the mean depth), and mostly too large. Formation energies were checked only for 8 interstitial 3d metals in Si, and were 0.43 eV (16%) from measured ones on average, and mostly too low.", "formation_energies": "They are VASP's, all lowered by 0.01 eV, which is our DFT code's difference from it on single points at a charge of −1, each with its own elements. That is because VASP's PAW files here are lighter."}, "values": {"host_band_gap_in_HSE06_eV": 1.58, "stable_charges": [0, -1, -2, -3], "transition_levels": [{"charges": "0/-1", "above_valence_band_eV": 0.5, "below_conduction_band_eV": 1.08}, {"charges": "-1/-2", "above_valence_band_eV": 0.82, "below_conduction_band_eV": 0.76}, {"charges": "-2/-3", "above_valence_band_eV": 1.32, "below_conduction_band_eV": 0.26}], "formation_energy_with_fermi_level_at_valence_band_top_eV": {"+1": 4.18, "0": 3.92, "-1": 4.41, "-2": 5.23, "-3": 6.55}, "formation_energy_with_fermi_level_in_mid_gap_eV": 3.62, "growth_for_these_energies": {"favours_the_defect": "most", "chemical_potentials_from_elements_at_0_K_eV": {"Ga": -2.04, "W": -2.74}, "in_equilibrium_with": ["elemental S", "solid Ga₂S₃ from the Materials Project"]}, "unpaired_electrons": {"0": 1, "-1": null, "-2": 1, "-3": 0}, "capture_of_a_carrier": {"check_of_the_relaxation_energy": {"method": "r²SCAN+rVV10 in VASP, on its own structures, corrected for each cell's size", "in_the_first_supercell_at_one_k_point_eV": 0.07, "in_114_atoms_with_four_k_points_eV": 0.01, "note": "If the defect's level is nearly degenerate, those four can hide a real Jahn–Teller distortion, and that cell's value may itself be too low."}, "doubt": "In r²SCAN+rVV10 a larger supercell with four k-points makes the relaxation energy 86% lower. If the defect's level is nearly degenerate, those four can hide a real Jahn–Teller distortion, and that cell's value may itself be too low. Neither cell's value is known to be right. This capture's own is the first cell's, so it and the distance, Huang–Rhys factor, barrier and emission that go with it can't be trusted. The zero-phonon line doesn't depend on it.", "charge_before": 0, "captures": "electron", "zero_phonon_line_eV": 1.08, "relaxation_energy_eV": 0.07, "mean_phonon_energy_meV": null, "huang_rhys_factor": null, "classical_barrier_to_nonradiative_capture_eV": null, "emission_peak_if_radiative_eV": null, "emission_width_at_300_K_eV": null}}, "bader_charges": {"method": "Bader's partition of r²SCAN+rVV10's density in our DFT code, on VASP's structures and spins, in units of e. They are usually much smaller than formal charges.", "by_the_cell's_charge": {"0": {"guest": 1.3, "atom_that_it_replaces": 1.46, "nearest_neighbours": [{"element": "S", "count": 6, "mean_charge": -0.76, "in_the_perfect_crystal": -0.73}]}, "−1": {"guest": 1.33, "atom_that_it_replaces": 1.46, "nearest_neighbours": [{"element": "S", "count": 6, "mean_charge": -0.8, "in_the_perfect_crystal": -0.73}]}, "−2": {"guest": 1.33, "atom_that_it_replaces": 1.46, "nearest_neighbours": [{"element": "S", "count": 6, "mean_charge": -0.83, "in_the_perfect_crystal": -0.73}]}, "−3": {"guest": 1.34, "atom_that_it_replaces": 1.46, "nearest_neighbours": [{"element": "S", "count": 6, "mean_charge": -0.85, "in_the_perfect_crystal": -0.73}]}}}, "second_code": {"method": "Our DFT code repeated the stable states in r²SCAN+rVV10 as single points on VASP's structures and spins, with its own PAW files and its own energies of the elements. It then searched each for a lower electronic state, with the spin free and the atoms held. The structures, the band edges, any change in a larger supercell and any hydrogen-like estimate are taken from the first calculation, so those aren't checked.", "levels_above_valence_band": {"(0/−1)": {"VASP_eV": 0.5, "dft_eV": 0.49, "difference_as_percent_of_the_gap": -0.4}, "(−1/−2)": {"VASP_eV": 0.82, "dft_eV": 0.81, "difference_as_percent_of_the_gap": -0.9}, "(−2/−3)": {"VASP_eV": 1.32, "dft_eV": 1.31, "difference_as_percent_of_the_gap": -0.8}}, "formation_energy_from_the_elements_in_mid_gap": {"VASP_eV": 4.33, "dft_eV": 4.32, "difference_as_percent": -0.1}, "search_by_charge": {"0": "It found no state more than 0.05 eV lower.", "−1": "It found no state more than 0.05 eV lower.", "−2": "It found no state more than 0.05 eV lower.", "−3": "It found no state more than 0.05 eV lower."}}, "g0w0": {"method": "Our DFT code ran G₀W₀ from r²SCAN, without spin–orbit coupling, on the host's own cell, with a k-mesh of 5×5×2, and on the defect's closed shells, with the supercell's 54 sites and one k-point. A closed shell's quasiparticle gives the level with the atoms held, and our own code corrects that for the cell's size, taking its charge as a point. It also adds the change that treating the layers as dielectric slabs makes to r²SCAN+rVV10's level in that cell. VASP's energy of the relaxation that follows is added where an electron leaves, and subtracted where one arrives. A level that takes several electrons at once is the mean of its steps. These levels weren't converged in the cell's size or checked against measurements, and a d or f level can depend strongly on the functional from which G₀W₀ starts.", "host's_gap_eV": 1.58, "levels": {"(0/−1)": {"r²SCAN+rVV10's_level_as_percent_of_HSE06's_gap": 31, "doubt": "Our DFT code warned of this quasiparticle, or it mixes several of r²SCAN's orbitals.", "G₀W₀'s_level_above_its_valence_band_eV": 0.55, "as_percent_of_its_gap": 35, "steps": [{"from_charge": -1, "to_charge": 0, "G₀W₀'s_level_with_the_atoms_held_eV": 0.39, "r²SCAN+rVV10's_relaxation_energy_eV": 0.06, "change_in_a_larger_supercell_eV": 0.1}]}, "(−1/−2)": {"r²SCAN+rVV10's_level_as_percent_of_HSE06's_gap": 52, "G₀W₀'s_level_above_its_valence_band_eV": 0.77, "as_percent_of_its_gap": 49, "steps": [{"from_charge": -1, "to_charge": -2, "G₀W₀'s_level_with_the_atoms_held_eV": 0.92, "r²SCAN+rVV10's_relaxation_energy_eV": 0.03, "change_in_a_larger_supercell_eV": -0.12}]}, "(−2/−3)": {"r²SCAN+rVV10's_level_as_percent_of_HSE06's_gap": 83, "doubt": "Our DFT code warned of this quasiparticle, or it mixes several of r²SCAN's orbitals.", "G₀W₀'s_level_above_its_valence_band_eV": 1.53, "as_percent_of_its_gap": 97, "steps": [{"from_charge": -3, "to_charge": -2, "G₀W₀'s_level_with_the_atoms_held_eV": 1.68, "r²SCAN+rVV10's_relaxation_energy_eV": 0.03, "change_in_a_larger_supercell_eV": -0.18}]}}}}, "HSE06": {"method": {"name": "HSE06 supercell at one k-point, with the atoms relaxed from where r²SCAN+rVV10 left them after a search in PBEsol, and corrected for its size, with r²SCAN+rVV10's changes of energy in a larger supercell of 114 atoms at four k-points", "program": "Our DFT code, after the semilocal runs in VASP 6.6.1, with our own scripts for the search, the relaxations and the size correction", "known_error": "As it's run here, 22 levels of single acceptors were 0.12 eV from measured ones on average, or 29% of their mean depth. It gave no value for 2 more, which may be the harder ones. The tests of the method as it's run here weren't blind: the calculation, and our rules for which values count, were refined after results on those cases had been seen, though nothing was fitted to them."}, "values": {"host_band_gap_eV": 1.59, "stable_charges": [0, -1, -2, -3], "transition_levels": [{"charges": "0/-1", "above_valence_band_eV": 0.39, "below_conduction_band_eV": 1.2}, {"charges": "-1/-2", "above_valence_band_eV": 0.68, "below_conduction_band_eV": 0.91}, {"charges": "-2/-3", "above_valence_band_eV": 1.2, "below_conduction_band_eV": 0.39}], "capture_of_a_carrier": {"check_of_the_relaxation_energy": {"method": "r²SCAN+rVV10 in VASP, on its own structures, corrected for each cell's size", "in_the_first_supercell_at_one_k_point_eV": 0.07, "in_114_atoms_with_four_k_points_eV": 0.01, "note": "If the defect's level is nearly degenerate, those four can hide a real Jahn–Teller distortion, and that cell's value may itself be too low."}, "doubt": "In r²SCAN+rVV10 a larger supercell with four k-points makes the relaxation energy 86% lower. If the defect's level is nearly degenerate, those four can hide a real Jahn–Teller distortion, and that cell's value may itself be too low. Neither cell's value is known to be right. This capture's own is the first cell's, so it and the distance, Huang–Rhys factor, barrier and emission that go with it can't be trusted. The zero-phonon line doesn't depend on it.", "charge_before": 0, "captures": "electron", "zero_phonon_line_eV": 1.2, "relaxation_energy_eV": 0.07, "mean_phonon_energy_meV": null, "huang_rhys_factor": null, "classical_barrier_to_nonradiative_capture_eV": null, "emission_peak_if_radiative_eV": null, "emission_width_at_300_K_eV": null}}}, "DD-RSH-CAM": {"method": {"name": "DD-RSH-CAM supercell at one k-point, with the atoms relaxed from where r²SCAN+rVV10 left them after a search in PBEsol, and corrected for its size, with r²SCAN+rVV10's changes of energy in a larger supercell of 114 atoms at four k-points", "program": "Our DFT code, after the semilocal runs in VASP 6.6.1, with our own scripts for the search, the relaxations and the size correction", "known_error": "As it's run here, 20 levels of single acceptors were 0.53 eV from measured ones on average, or 122% of their mean depth, and mostly too deep. We count that as a miss. It gave no value for 4 more, which may be the harder ones. The tests of the method as it's run here weren't blind: the calculation, and our rules for which values count, were refined after results on those cases had been seen, though nothing was fitted to them."}, "values": {"host_band_gap_eV": 1.62, "stable_charges": [0, -1, -2, -3], "transition_levels": [{"charges": "0/-1", "above_valence_band_eV": 0.43, "below_conduction_band_eV": 1.19}, {"charges": "-1/-2", "above_valence_band_eV": 0.74, "below_conduction_band_eV": 0.88}, {"charges": "-2/-3", "above_valence_band_eV": 1.25, "below_conduction_band_eV": 0.37}], "capture_of_a_carrier": {"check_of_the_relaxation_energy": {"method": "r²SCAN+rVV10 in VASP, on its own structures, corrected for each cell's size", "in_the_first_supercell_at_one_k_point_eV": 0.07, "in_114_atoms_with_four_k_points_eV": 0.01, "note": "If the defect's level is nearly degenerate, those four can hide a real Jahn–Teller distortion, and that cell's value may itself be too low."}, "doubt": "In r²SCAN+rVV10 a larger supercell with four k-points makes the relaxation energy 86% lower. If the defect's level is nearly degenerate, those four can hide a real Jahn–Teller distortion, and that cell's value may itself be too low. Neither cell's value is known to be right. This capture's own is the first cell's, so it and the distance, Huang–Rhys factor, barrier and emission that go with it can't be trusted. The zero-phonon line doesn't depend on it.", "charge_before": 0, "captures": "electron", "zero_phonon_line_eV": 1.19, "relaxation_energy_eV": 0.07, "mean_phonon_energy_meV": null, "huang_rhys_factor": null, "classical_barrier_to_nonradiative_capture_eV": null, "emission_peak_if_radiative_eV": null, "emission_width_at_300_K_eV": null}}}}, "agreement": "The functionals r²SCAN+rVV10, HSE06 and DD-RSH-CAM agree that this defect can turn negative (an acceptor level), and that it is stable at a charge of 0, −1, −2 and −3. A level counts here however deep it is, and needn't dope the crystal. Of the levels that can be compared, (−1/−2) differs most: r²SCAN+rVV10, HSE06 and DD-RSH-CAM put it 52%, 43% and 46% of the way up their gaps, and differ by 9% of the gap. These results aren't independent: the hybrids start from r²SCAN+rVV10's structures and spins, or from each other's, and try no other charge, and r²SCAN+rVV10 takes HSE06's band edges.", "formation_energy_from_the_elements_in_mid_gap": {"about": "The guest comes from its element at 0 K, and any atom that it replaces returns to its own, so no compound limits their chemical potentials. The Fermi level is in the middle of HSE06's gap, and each method has its own lowest charge there. The elements have r²SCAN's structures and magnetic orders in each method, but for weak moments and moves worth under 0.05 eV, and any change that r²SCAN found in a larger supercell is added in each. Unless it's noted otherwise, the r²SCAN and rev-vdW-DF2 values are VASP's, shifted by our DFT code's difference from it on single points in r²SCAN. The HSE06 value comes from the same code and supercells as its levels, with no dispersion forces. The rev-vdW-DF2 value comes from single points in VASP on r²SCAN's structures and spins, at each charge within 0.5 eV of the lowest in r²SCAN. HSE06's and rev-vdW-DF2's formation energies haven't been checked against measurements. The charge in mid-gap is −1 in r²SCAN+rVV10, −2 in HSE06, −1 in rev-vdW-DF2. HSE06's value rests on elemental W, and a hybrid is poorly suited to a metal with partly filled d bands.", "r²SCAN+rVV10": {"program": "VASP, shifted towards our DFT code", "charge": -1, "energy_eV": 4.32}, "HSE06": {"program": "our DFT code", "charge": -2, "energy_eV": 4.35, "by_charge_with_fermi_level_at_valence_band_top_eV": {"0": 4.87, "−1": 5.26, "−2": 5.94, "−3": 7.14}}, "rev-vdW-DF2": {"program": "VASP, shifted towards our DFT code", "charge": -1, "energy_eV": 4.27}, "agreement": {"on_the_sign": "they agree", "spread_eV": 0.08, "spread_as_percent_of_the_mean_size": 2}}, "explaining_quantities": {"about": "These are for the first supercell, and the charges that came out stable, except those whose energy is only an estimate. Each functional relaxes from the last one's structure, and stops once it's predicted to gain under 8 meV more (16 in r²SCAN, after its first step), so distances may be a few hundredths of an Å off its own minimum, or still the last one's. One k-point can split bonds that should be equal, by as much as 6% for a soft centre in a narrow gap, and so a splitting of that size doesn't show a real distortion. A guest's move off its site may be false too. Orbitals are Kohn–Sham ones at the supercell's one k-point, which misses the band edges, and count from that functional's own valence-band top with no correction for the cell's charge, so they aren't transition levels. The nearest atoms needn't all be bonded.", "host_band_edges_on_r²SCAN+rVV10's_structure_with_the_mean_potentials_aligned": {"r²SCAN+rVV10": {"valence_band_top_eV": 0.0, "conduction_band_bottom_eV": 1.15}, "HSE06": {"valence_band_top_eV": -0.25, "conduction_band_bottom_eV": 1.33}}, "host_static_permittivity_in_r²SCAN_principal_values": [5.4, 13.3, 13.3], "r²SCAN+rVV10": {"moments_and_shares": "within VASP's atomic spheres", "nearest_atoms_of_the_replaced_atom_Å": {"S": [2.4, 2.4, 2.41, 2.41, 2.41, 2.41]}, "by_charge": {"0": {"no_atom_moved_in_this_functional": true, "nearest_atoms_Å": {"S": [2.44, 2.45, 2.45, 2.46, 2.46, 2.46]}, "guest_off_its_site_Å": 0.04, "largest_move_of_a_host_atom_Å": 0.11, "the_cell's_moment_μB": 1, "moment_on_the_guest_μB": 0.0, "highest_filled_orbital": {"eV": -0.34, "percent_on_the_guest": 1}, "lowest_empty_orbital": {"eV": 0.04, "percent_on_the_guest": 1}}, "-1": {"is_settled": false, "nearest_atoms_Å": {"S": [2.42, 2.43, 2.43, 2.44, 2.45, 2.46]}, "guest_off_its_site_Å": 0.03, "largest_move_of_a_host_atom_Å": 0.11, "the_cell's_moment_μB": 0, "highest_filled_orbital": {"eV": 0.18, "percent_on_the_guest": 1}, "lowest_empty_orbital": {"eV": 0.53, "percent_on_the_guest": 2}}, "-2": {"no_atom_moved_in_this_functional": true, "nearest_atoms_Å": {"S": [2.42, 2.43, 2.43, 2.44, 2.45, 2.45]}, "guest_off_its_site_Å": 0.04, "largest_move_of_a_host_atom_Å": 0.09, "the_cell's_moment_μB": 1, "moment_on_the_guest_μB": 0.01, "highest_filled_orbital": {"eV": 0.73, "percent_on_the_guest": 2}, "lowest_empty_orbital": {"eV": 1.01, "percent_on_the_guest": 2}}, "-3": {"no_atom_moved_in_this_functional": true, "nearest_atoms_Å": {"S": [2.42, 2.42, 2.43, 2.43, 2.43, 2.43]}, "guest_off_its_site_Å": 0.02, "largest_move_of_a_host_atom_Å": 0.09, "the_cell's_moment_μB": 0, "highest_filled_orbital": {"eV": 1.06, "percent_on_the_guest": 2}, "lowest_empty_orbital": {"eV": 1.43, "percent_on_the_guest": 0}}}}, "HSE06": {"moments_and_shares": "Hirshfeld's and Voronoi's, in our DFT code", "nearest_atoms_of_the_replaced_atom_Å": {"S": [2.39, 2.39, 2.4, 2.4, 2.4, 2.4]}, "by_charge": {"0": {"nearest_atoms_Å": {"S": [2.43, 2.43, 2.44, 2.45, 2.45, 2.45]}, "guest_off_its_site_Å": 0.05, "largest_move_of_a_host_atom_Å": 0.12, "the_cell's_moment_μB": 1, "moment_on_the_guest_μB": 0.03, "highest_filled_orbital": {"eV": -0.43, "percent_on_the_guest": 1}, "lowest_empty_orbital": {"eV": 0.39, "percent_on_the_guest": 3}}, "-1": {"nearest_atoms_Å": {"S": [2.41, 2.42, 2.42, 2.43, 2.45, 2.46]}, "guest_off_its_site_Å": 0.03, "largest_move_of_a_host_atom_Å": 0.11, "the_cell's_moment_μB": 0, "highest_filled_orbital": {"eV": 0.12, "percent_on_the_guest": 3}, "lowest_empty_orbital": {"eV": 0.89, "percent_on_the_guest": 4}}, "-2": {"nearest_atoms_Å": {"S": [2.4, 2.41, 2.42, 2.42, 2.44, 2.44]}, "guest_off_its_site_Å": 0.04, "largest_move_of_a_host_atom_Å": 0.09, "the_cell's_moment_μB": 1, "moment_on_the_guest_μB": 0.03, "highest_filled_orbital": {"eV": 0.74, "percent_on_the_guest": 4}, "lowest_empty_orbital": {"eV": 1.45, "percent_on_the_guest": 3}}, "-3": {"nearest_atoms_Å": {"S": [2.41, 2.41, 2.41, 2.41, 2.42, 2.42]}, "guest_off_its_site_Å": 0.02, "largest_move_of_a_host_atom_Å": 0.08, "the_cell's_moment_μB": 0, "highest_filled_orbital": {"eV": 1.18, "percent_on_the_guest": 3}, "lowest_empty_orbital": {"eV": 1.78, "percent_on_the_guest": 0}}}}, "DD-RSH-CAM": {"moments_and_shares": "Hirshfeld's and Voronoi's, in our DFT code", "nearest_atoms_of_the_replaced_atom_Å": {"S": [2.39, 2.39, 2.4, 2.4, 2.4, 2.4]}, "by_charge": {"0": {"nearest_atoms_Å": {"S": [2.43, 2.44, 2.44, 2.45, 2.45, 2.46]}, "guest_off_its_site_Å": 0.05, "largest_move_of_a_host_atom_Å": 0.12, "the_cell's_moment_μB": 1, "moment_on_the_guest_μB": 0.03, "highest_filled_orbital": {"eV": -0.41, "percent_on_the_guest": 2}, "lowest_empty_orbital": {"eV": 0.44, "percent_on_the_guest": 3}}, "-1": {"nearest_atoms_Å": {"S": [2.41, 2.42, 2.43, 2.44, 2.46, 2.46]}, "guest_off_its_site_Å": 0.03, "largest_move_of_a_host_atom_Å": 0.11, "the_cell's_moment_μB": 0, "highest_filled_orbital": {"eV": 0.14, "percent_on_the_guest": 3}, "lowest_empty_orbital": {"eV": 0.95, "percent_on_the_guest": 4}}, "-2": {"nearest_atoms_Å": {"S": [2.41, 2.41, 2.42, 2.42, 2.44, 2.45]}, "guest_off_its_site_Å": 0.04, "largest_move_of_a_host_atom_Å": 0.09, "the_cell's_moment_μB": 1, "moment_on_the_guest_μB": 0.03, "highest_filled_orbital": {"eV": 0.74, "percent_on_the_guest": 4}, "lowest_empty_orbital": {"eV": 1.48, "percent_on_the_guest": 3}}, "-3": {"nearest_atoms_Å": {"S": [2.41, 2.41, 2.42, 2.42, 2.42, 2.42]}, "guest_off_its_site_Å": 0.02, "largest_move_of_a_host_atom_Å": 0.08, "the_cell's_moment_μB": 0, "highest_filled_orbital": {"eV": 1.14, "percent_on_the_guest": 3}, "lowest_empty_orbital": {"eV": 1.86, "percent_on_the_guest": 0}}}}}, "structure": {"host": {"relaxed_in": "r²SCAN+rVV10", "relaxed_by": "our DFT code", "cell": {"a": 3.17, "c": 12.494}, "sites": [["W", "2c", "1/3", "2/3", 0.25], ["S", "4f", "1/3", "2/3", 0.6249]], "starting_structure": "a measured one from the Crystallography Open Database"}, "defect_in_r²SCAN+rVV10": {"supercell_vectors_Å": [[9.511, 0.0, 0.0], [4.756, 8.237, 0.0], [0.0, 0.0, 12.494]], "the_16_nearest_atoms_from_the_guest_by_charge_Å": {"0": [["S", -0.04, 1.9, 1.54], ["S", -0.04, 1.89, -1.55], ["S", 1.63, -1.0, 1.54], ["S", -1.66, -0.97, 1.53], ["S", 1.62, -1.0, -1.56], ["S", -1.66, -0.97, -1.54], ["W", 1.57, 2.8, -0.01], ["W", 3.21, -0.05, -0.01], ["W", -3.27, -0.04, -0.01], ["W", -1.65, 2.83, -0.01], ["W", -1.66, -2.83, -0.01], ["W", 1.63, -2.86, -0.01], ["S", 3.13, 1.8, 1.53], ["S", 3.13, 1.8, -1.55], ["S", -3.18, 1.8, 1.54], ["S", -3.18, 1.8, -1.56]], "-1, not settled": [["S", -0.03, 1.88, 1.53], ["S", -0.03, 1.87, -1.54], ["S", 1.62, -0.98, 1.53], ["S", 1.62, -0.98, -1.55], ["S", -1.66, -0.97, 1.53], ["S", -1.65, -0.97, -1.54], ["W", 3.2, 0.0, -0.01], ["W", 1.6, 2.77, -0.01], ["W", -1.62, 2.82, -0.01], ["W", -3.26, -0.02, -0.01], ["W", 1.66, -2.83, -0.01], ["W", -1.66, -2.83, -0.01], ["S", -0.01, -3.64, 1.53], ["S", -0.01, -3.64, -1.56], ["S", -3.17, 1.82, 1.54], ["S", -3.17, 1.82, -1.56]], "-2": [["S", -0.04, 1.87, 1.53], ["S", -0.04, 1.87, -1.55], ["S", 1.61, -0.98, 1.53], ["S", 1.61, -0.98, -1.55], ["S", -1.65, -0.97, 1.53], ["S", -1.65, -0.96, -1.54], ["W", 1.58, 2.78, -0.01], ["W", 3.21, -0.03, -0.01], ["W", -1.63, 2.8, -0.01], ["W", 1.63, -2.82, -0.01], ["W", -3.27, -0.03, -0.01], ["W", -1.67, -2.83, -0.01], ["S", 3.15, 1.81, 1.54], ["S", 3.15, 1.81, -1.56], ["S", -3.18, 1.82, 1.54], ["S", -0.01, -3.67, 1.54]], "-3": [["S", -0.02, 1.87, 1.53], ["S", 1.61, -0.96, -1.54], ["S", -1.63, -0.95, -1.53], ["S", -1.63, -0.95, 1.53], ["S", -0.02, 1.88, -1.54], ["S", 1.62, -0.96, 1.54], ["W", 1.58, 2.81, 0.0], ["W", -1.62, 2.79, -0.01], ["W", 3.24, -0.05, 0.0], ["W", 1.61, -2.81, 0.0], ["W", -3.27, -0.02, 0.0], ["W", -1.65, -2.83, 0.0], ["S", 3.14, 1.81, 1.54], ["S", 3.14, 1.81, -1.55], ["S", -3.18, 1.83, 1.54], ["S", -3.18, 1.83, -1.55]]}}}, "notes": {"on all the methods": ["Charges from +1 to −3 were calculated, in a supercell of 54 atoms whose images lie 9.5 Å apart. There, at one mean-value k-point, away from Γ, VASP relaxed 40 defect structures with PBEsol, and then, with r²SCAN+rVV10, the best at each charge that the defect held. A relaxation stops, often at its first step in the second functional, once it is predicted to gain under 4 meV more in the first or 8 meV in the second (16 after its first step), and that gain is counted. One that runs out of steps may have up to 50 meV left. The size correction (after Kumagai and Oba) uses a static permittivity of 5.4 to 13.3 by axis. That correction takes the crystal as uniform, and served for the search's comparisons of sites, structures and spins in PBEsol and r²SCAN+rVV10, and for relaxation energies. For the formation energies and levels it was then replaced, in each functional and supercell, by a like correction for a Gaussian charge in a stack of dielectric slabs, one for each layer, with 0.8 Å of vacuum between them and the same overall permittivities. That includes a dipole across the nearest gap between layers, whose size was matched to the far atoms' potentials. None of the tests against measurements used the slabs. Of the structures in PBEsol, 20 began from random distortions, at charges of +1, 0, −1, −2 and −3. Where PBEsol left other forms near the best there, the lowest few were relaxed in r²SCAN+rVV10 too. That stage found no clearly lower state that is counted.", "Only the nearest neighbours are listed, so longer bonds may be left out.", "Every value leaves out spin–orbit coupling, which in r²SCAN+rVV10 narrows the host's gap by 0.05 eV (4%).", "The host was relaxed with its symmetry kept. On a coarser k-mesh that both codes took, VASP's gap with the supercell's PAW files differs from our DFT code's in HSE06 by +0.033 eV (+2.1%), and in DD-RSH-CAM by +0.042 eV (+2.6%). The conduction-band bottom is set by our DFT code's gap, so depths below it from VASP's cells would change by as much against VASP's own.", "DD-RSH-CAM's share of exact exchange comes from the electronic permittivity in r²SCAN, and wasn't made self-consistent. Fitted to the screening in the random-phase approximation on r²SCAN's bands, its inverse range is 1.40 Å⁻¹.", "The search can still miss a lower structure. In 91 settled defects of a random sample, twelve further random starting structures at each charge that they held lowered the least energy at some Fermi level by over 0.1 eV in 11, in r²SCAN's first supercell. The median of those falls was 0.4 eV (17% of the gap), and the largest 1.9 eV. Counting unstable charges too, 27 of 424 states fell by over 0.1 eV. This record's values include no such further random structures.", "To scale any error here, 0.1 eV is 6.3% of this crystal's gap in HSE06. The tests and other runs of ours that the methods' notes cite mostly used earlier builds of the programs."], "on r²SCAN+rVV10": ["Aligned by the mean electrostatic potential, HSE06's valence-band top lies 0.25 eV below r²SCAN+rVV10's, and its conduction-band bottom 0.19 eV above r²SCAN+rVV10's, whose gap is 1.15 eV with the supercell's settings. Unless it is said below, a deep level stays put while those edges move, so its depth changes by that edge's shift.", "With r²SCAN+rVV10, VASP also relaxed the states that are stable or nearly so in a larger supercell, of 114 atoms whose images lie 13.8 Å apart, and corrected them likewise. That changed their energies by +0.18 eV at +1, +0.05 eV at 0, +0.15 eV at −1, +0.03 eV at −2 and −0.15 eV at −3. In that cell they and the perfect crystal were last relaxed with four k-points in place of one, which by itself changed their energies by up to 0.02 eV. But at +1 the run with four can't be used, as it didn't finish, moved the far atoms too or brought one of the defect's levels into a band. So the energy there is less sure, and takes that change from the nearest charge that has its own. The results include those changes, while the structures and the relaxation that follows a capture are the first cell's. Any other charge takes the change of the nearest one that was repeated. Counting from the valence-band top, the first cell alone gave (0/−1) at 0.40 eV; (−1/−2) at 0.94 eV; (−2/−3) at 1.50 eV. A still larger cell might move (−1/−2), (−2/−3) and the formation energy by up to as much again, either way.", "No positive state was found to be stable in the gap (though the crossing (+1/0) lies only 0.27 eV inside the valence band).", "At a charge of −1, it has 6 S at 2.42 to 2.46 Å, where W had 6 S at 2.41 Å. At a charge of 0, with one unpaired electron and 72% of the atoms' spin on three W, it has 6 S at 2.46 Å, where W had 6 S at 2.41 Å. At a charge of −2, with one unpaired electron and 75% of the atoms' spin on four W, it has 6 S at 2.42 to 2.45 Å, where W had 6 S at 2.41 Å. At a charge of −3, it has 6 S at 2.43 Å, where W had 6 S at 2.41 Å.", "At a charge of 0 the defect can capture an electron from the conduction-band bottom, which frees 1.08 eV. The atoms then move, by 1.2 amu^½ Å in mass-weighted distance, and give 0.07 eV to phonons. They relax too little within the cell for the phonons' energy to be told from noise. Any error in HSE06's gap passes into these energies. In our tests of an earlier version of this method in GaN, emission peaks were 0.15 to 0.9 eV too low, or 4 to 26% of its gap. In r²SCAN+rVV10 a larger supercell with four k-points makes the relaxation energy 86% lower. If the defect's level is nearly degenerate, those four can hide a real Jahn–Teller distortion, and that cell's value may itself be too low. Neither cell's value is known to be right. This capture's own is the first cell's, so it and the distance, Huang–Rhys factor, barrier and emission that go with it can't be trusted. The zero-phonon line doesn't depend on it.", "Each layer's mean position in its plane was held, since in a supercell one defect can make whole layers slide, as it couldn't in a large crystal. The spin isn't settled, since in the first supercell, with two unpaired electrons the charge of −1 lies only about 0.03 eV higher than with none. That near the conduction-band bottom, and at so high a charge, (−2/−3) may not lie in the gap at all, given the error of the correction for the cell's size. No sure result came of the search for a distortion that traps a hole at a charge of −1, so a lower state at a charge of 0 may have been missed.", "The chemical potentials rest on energies at 0 K in r²SCAN+rVV10, by our DFT code, of the elements, the host and any competing phases, each relaxed within its symmetry and searched for lower magnetic states in small cells. Those phases were picked from lists of known and predicted crystals by earlier calculations and learned potentials' estimates, so one may have been missed. Unmeasured cells that seem to be only the host with a little of the guest weren't counted."], "on HSE06": ["Our DFT code then relaxed the perfect cell and six of the defect's structures in HSE06, on the same lattice but without dispersion forces. The perfect cell's atoms moved by up to 0.01 Å, which gained 0.04 eV, and the defect's structures were given the same moves beforehand. The valence-band top and the gap of 1.59 eV are HSE06's by our DFT code for the crystal's own cell, whose atoms were relaxed likewise, but on a k-mesh and with its symmetry kept. That widened the gap by 0.01 eV.", "At each structure's end our DFT code searched for a lower electronic state, with the net spin free. The atoms were held in that search, so it can miss a state that is lower only once they have moved. For the states that count it found none more than 0.03 eV lower.", "With r²SCAN+rVV10, VASP also relaxed the states that are stable or nearly so in a larger supercell, of 114 atoms whose images lie 13.8 Å apart, and corrected them likewise. That changed their energies by +0.18 eV at +1, +0.05 eV at 0, +0.15 eV at −1, +0.03 eV at −2 and −0.15 eV at −3. In that cell they and the perfect crystal were last relaxed with four k-points in place of one, which by itself changed their energies by up to 0.02 eV. But at +1 the run with four can't be used, as it didn't finish, moved the far atoms too or brought one of the defect's levels into a band. So the energy there is less sure, and takes that change from the nearest charge that has its own. HSE06 wasn't run in that cell, and its energies at those charges are given the same changes. A still larger cell might move a level by up to as much again, either way. Any other charge takes the change of the nearest one that was repeated.", "As the Fermi level rises through the gap, the defect's charge goes from 0 to −1, then −2, then −3. (0/−1) lies 0.39 eV above the valence-band top and 1.20 eV below the conduction-band bottom. (−1/−2) lies 0.68 eV above the valence-band top and 0.91 eV below the conduction-band bottom. (−2/−3) lies 1.20 eV above the valence-band top and 0.39 eV below the conduction-band bottom. No positive state was found to be stable in the gap (though the crossing (+1/0) lies only 0.41 eV inside the valence band).", "Counting from the valence-band top, the study from r²SCAN+rVV10's energies, in HSE06's gap of 1.58 eV on r²SCAN's structure, has (0/−1) at 0.50 eV; (−1/−2) at 0.82 eV; (−2/−3) at 1.32 eV.", "At a charge of −1, it has 6 S at 2.41 to 2.46 Å, where W had 6 S at 2.40 Å. At a charge of 0, with one unpaired electron and 81% of the atoms' spin on six W, it has 6 S at 2.44 Å, where W had 6 S at 2.40 Å. At a charge of −2, with one unpaired electron and 64% of the atoms' spin on four W, it has 6 S at 2.40 to 2.44 Å, where W had 6 S at 2.40 Å. At a charge of −3, it has 6 S at 2.41 Å, where W had 6 S at 2.40 Å.", "The defect's own relaxation in HSE06 gained 0.02 eV at +1, 0.01 eV at 0, 0.01 eV at −1, 0.01 eV at −2 and 0.01 eV at −3.", "At a charge of 0 the defect can capture an electron from the conduction-band bottom, which frees 1.20 eV. The atoms then move, by 1.3 amu^½ Å in mass-weighted distance, and give 0.07 eV to phonons. They relax too little within the cell for the phonons' energy to be told from noise. Any error in HSE06's gap passes into these energies. This hybrid's light, as it's calculated here, wasn't checked against measurement. In r²SCAN+rVV10 a larger supercell with four k-points makes the relaxation energy 86% lower. If the defect's level is nearly degenerate, those four can hide a real Jahn–Teller distortion, and that cell's value may itself be too low. Neither cell's value is known to be right. This capture's own is the first cell's, so it and the distance, Huang–Rhys factor, barrier and emission that go with it can't be trusted. The zero-phonon line doesn't depend on it.", "Each layer's mean position in its plane was held, since in a supercell one defect can make whole layers slide, as it couldn't in a large crystal. No sure result came of the search for a distortion that traps a hole at a charge of −1, so a lower state at a charge of 0 may have been missed."], "on DD-RSH-CAM": ["Our DFT code then relaxed the perfect cell and six of the defect's structures in DD-RSH-CAM, on the same lattice but without dispersion forces. The perfect cell's atoms moved by up to 0.01 Å, which gained 0.03 eV, and the defect's structures were given the same moves beforehand. The valence-band top and the gap of 1.62 eV are DD-RSH-CAM's by our DFT code for the crystal's own cell, whose atoms were relaxed likewise, but on a k-mesh and with its symmetry kept. That widened the gap by 0.01 eV. DD-RSH-CAM's share of exact exchange falls from 100% at short range to 9% at long range, which is the inverse of the crystal's electronic permittivity, and is half way between at 0.3 Å. Where a band edge is made of d levels whose shell isn't full, DD-RSH-CAM's gap can be far too wide: by 1 to 3 eV in the monoxides from MnO to NiO (Liu et al., 2020, J. Phys.: Condens. Matter 32, 015502). In our tests it is 0.7 eV too wide in TiO₂, whose shell is empty, and in LiCoO₂, whose cobalt has no moment, it is 6.5 eV where HSE06 gives 4.2.", "At each structure's end our DFT code searched for a lower electronic state, with the net spin free. The atoms were held in that search, so it can miss a state that is lower only once they have moved. For the states that count it found none more than 0.03 eV lower.", "With r²SCAN+rVV10, VASP also relaxed the states that are stable or nearly so in a larger supercell, of 114 atoms whose images lie 13.8 Å apart, and corrected them likewise. That changed their energies by +0.18 eV at +1, +0.05 eV at 0, +0.15 eV at −1, +0.03 eV at −2 and −0.15 eV at −3. In that cell they and the perfect crystal were last relaxed with four k-points in place of one, which by itself changed their energies by up to 0.02 eV. But at +1 the run with four can't be used, as it didn't finish, moved the far atoms too or brought one of the defect's levels into a band. So the energy there is less sure, and takes that change from the nearest charge that has its own. DD-RSH-CAM wasn't run in that cell, and its energies at those charges are given the same changes. A still larger cell might move a level by up to as much again, either way. Any other charge takes the change of the nearest one that was repeated.", "As the Fermi level rises through the gap, the defect's charge goes from 0 to −1, then −2, then −3. (0/−1) lies 0.43 eV above the valence-band top and 1.19 eV below the conduction-band bottom. (−1/−2) lies 0.74 eV above the valence-band top and 0.88 eV below the conduction-band bottom. (−2/−3) lies 1.25 eV above the valence-band top and 0.37 eV below the conduction-band bottom. No positive state was found to be stable in the gap (though the crossing (+1/0) lies only 0.37 eV inside the valence band).", "Counting from the valence-band top, the study from r²SCAN+rVV10's energies, in HSE06's gap of 1.6 eV, has (0/−1) at 0.50 eV; (−1/−2) at 0.82 eV; (−2/−3) at 1.32 eV. That puts (0/−1) 1.08 eV, (−1/−2) 0.76 eV and (−2/−3) 0.26 eV below HSE06's conduction-band bottom.", "At a charge of −1, it has 6 S at 2.41 to 2.46 Å, where W had 6 S at 2.40 Å. At a charge of 0, with one unpaired electron and 80% of the atoms' spin on six W, it has 6 S at 2.45 Å, where W had 6 S at 2.40 Å. At a charge of −2, with one unpaired electron and 63% of the atoms' spin on four W, it has 6 S at 2.41 to 2.45 Å, where W had 6 S at 2.40 Å. At a charge of −3, it has 6 S at 2.42 Å, where W had 6 S at 2.40 Å.", "The defect's own relaxation in DD-RSH-CAM gained 0.01 eV at +1, 0.01 eV at 0, 0.00 eV at −1, 0.01 eV at −2 and 0.01 eV at −3.", "At a charge of 0 the defect can capture an electron from the conduction-band bottom, which frees 1.19 eV. The atoms then move, by 1.3 amu^½ Å in mass-weighted distance, and give 0.07 eV to phonons. They relax too little within the cell for the phonons' energy to be told from noise. Any error in DD-RSH-CAM's gap passes into these energies. This hybrid's light, as it's calculated here, wasn't checked against measurement. In r²SCAN+rVV10 a larger supercell with four k-points makes the relaxation energy 86% lower. If the defect's level is nearly degenerate, those four can hide a real Jahn–Teller distortion, and that cell's value may itself be too low. Neither cell's value is known to be right. This capture's own is the first cell's, so it and the distance, Huang–Rhys factor, barrier and emission that go with it can't be trusted. The zero-phonon line doesn't depend on it.", "Each layer's mean position in its plane was held, since in a supercell one defect can make whole layers slide, as it couldn't in a large crystal. No sure result came of the search for a distortion that traps a hole at a charge of −1, so a lower state at a charge of 0 may have been missed."]}, "run_times": ["HSE06 single point, with a search for lower states, in our DFT code, 2 runs (54 atoms): 14 to 15 s each on one H200.", "HSE06 relaxation, with a search for lower states, in our DFT code, 7 runs (54 atoms): 11 to 52 s each on one H200.", "HSE06 band edges of the host in our DFT code (6 atoms): 5 s on 16 vCPUs (AMD EPYC).", "HSE06 relaxation of the host's own cell in our DFT code (6 atoms): 15 s on 8 vCPUs (AMD EPYC).", "HSE06 band edges of the host in our DFT code (6 atoms): 19 s on 8 vCPUs (AMD EPYC).", "DD-RSH-CAM single point, with a search for lower states, in our DFT code, 2 runs (54 atoms): 14 to 42 s each on one H200.", "DD-RSH-CAM relaxation, with a search for lower states, in our DFT code, 7 runs (54 atoms): 20 to 50 s each on one H200.", "DD-RSH-CAM band edges of the host in our DFT code (6 atoms): 8 s on 16 vCPUs (AMD EPYC).", "DD-RSH-CAM relaxation of the host's own cell in our DFT code (6 atoms): 13 s on 8 vCPUs (AMD EPYC).", "DD-RSH-CAM band edges of the host in our DFT code (6 atoms): 12 s on 8 vCPUs (AMD EPYC).", "HSE06 single point of a reference in our DFT code, 2 runs (1 to 4 atoms): 14 to 31 s each on 8 vCPUs (AMD EPYC).", "r²SCAN+rVV10 single point, with a search for lower states, in our DFT code, 5 runs (54 atoms): 87 to 743 s each on 8 vCPUs (Intel Xeon).", "r²SCAN+rVV10 single point of a reference in our DFT code, 2 runs (1 to 4 atoms): 4 to 6 s each on 8 vCPUs (AMD EPYC).", "G₀W₀ of the host in our DFT code (6 atoms): 31 s on 16 vCPUs (Intel Xeon).", "G₀W₀ of a doped supercell in our DFT code, 2 runs (54 atoms): 61 to 169 s each on 16 vCPUs (Intel Xeon)."]}